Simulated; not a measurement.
{"formula": "Am6HfO12", "space_group": "R-3", "property": "plasma frequency and Fermi velocity", "method": {"name": "r²SCAN", "program": "The DFT code and BoltzTraP2 26.3.1", "known_error": "In our tests on 28 metals, its plasma frequencies missed the measured ones by 13% in the median and were mostly too high, most of all in the magnets Fe and FeSn, at 1.7 and 2.6 times the measured."}, "notes": ["BoltzTraP2 interpolated the bands from 376 irreducible k-points. The sums over the Fermi surface are at 300 K, without spin–orbit coupling. The plasma frequency is Drude's, unscreened. All electrons are taken to have one mean free path λ, which isn't calculated. Correlations that make electrons heavier are left out.", "In reality an actinide's 5f bands are much changed by spin–orbit coupling and by correlation, which are left out, so these figures are only a rough guide wherever those bands reach the Fermi level.", "These are the figures of the magnetic order that is given, and can change much with that order.", "The remaining notes are on the crystal's structure and ground state.", "Nearly all the compounds of Am from which the hull is built are copies of like elements' compounds, so a missing competing phase is likelier than usual.", "A partly filled 5f shell has several states in r²SCAN, and a calculation can end in one that is up to 0.1 eV per atom above the lowest, with another gap and another ranking of the magnetic orders. In our tests against measurement, r²SCAN bound trivalent americium too weakly, by about 0.8 eV for each Am atom, and tetravalent by 0.4. So it can make americium divalent where it really isn't.", "r²SCAN can give a metal moments that are too large, or that the real one lacks, and can choose the wrong order."], "caution": "The crystal's structure or ground state is in some doubt; see the notes after the results.", "structure": {"cell": {"a": 10.019, "c": 9.548}, "sites": [["Am", "18f", 0.0491, 0.2574, 0.6557], ["Hf", "3a", 0, 0, 0], ["O", "18f", 0.0336, 0.2247, 0.4012], ["O", "18f", 0.0403, 0.1992, 0.8916]], "relaxed_in": "r²SCAN", "starting_structure": "a guess, made by putting other elements into another crystal's structure, with its cell estimated from like compounds, by learned potentials and a fit to DFT's volumes"}, "values": {"plasma_frequency_eV": 0.67, "rms_fermi_velocity_1e5_m_per_s": 0.68, "resistivity_times_mean_free_path_1e-16_ohm_m2": 80.2, "lowest_plasma_frequency_eV": 0.62, "highest_plasma_frequency_eV": 0.69, "resistivity_times_mean_free_path_along_best_axis_1e-16_ohm_m2": 75.6, "resistivity_times_mean_free_path_along_worst_axis_1e-16_ohm_m2": 91.5, "spin_polarisation_of_current_percent": 100}, "ground_state": {"method": "r²SCAN", "program": "dft", "energy_above_hull_meV_per_atom": 0, "magnetic_order": "ferromagnetic"}, "notes_on_the_results": {"notes": ["The plasma frequency is 0.69 eV in the ab plane and 0.62 along c, with a root mean square of 0.67.", "The resistivity times λ is 75.6 × 10⁻¹⁶ Ω m² in the ab plane and 91.5 along c, with a harmonic mean of 80.2.", "The mean plasma frequency is 0.67 eV for the majority spin and 0.00 eV for the minority spin, which add in squares. In these sums the two spins have 0.53 and 0.00 states per eV and atom. With one relaxation time, the current's spin polarisation is 100%, in favour of the majority spin.", "The remaining notes are on the crystal's structure and ground state.", "The ground state's moments on americium are the spins alone, without the orbital moments that spin–orbit coupling brings. The real moments on americium, and their order, may be quite different, or they may vanish.", "r²SCAN puts the filled 5f levels of americium too high and the empty ones too low, which can close a gap, and then makes its magnetic order unreliable. Such salts are usually insulators, so the real crystal may well have a gap."]}, "run_times": {"this_property": ["r²SCAN single point with band energies, 6 runs (19 atoms, 324 k-points, spin-polarised): from 1.9 min (bands at 50 k-points) to 3.7 min (bands at 320 k-points) on 16 vCPUs (Intel Xeon), summing to 17 min.", "BoltzTraP2, band interpolation and Boltzmann transport, 3 runs (19 atoms, 10 bands): from 4 s (50 irreducible k-points) to 5 s (376 irreducible k-points) on 4 vCPUs (AMD EPYC), summing to 13 s.", "Together these used 4.5 vCPU-hours."]}}